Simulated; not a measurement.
{"formula": "Na2CdSnS4", "space_group": "I-4", "property": "relaxed structure and ground state", "method": {"name": "PBE", "program": "VASP 6.6.1", "in_general": "The crystal is relaxed with density functional theory in VASP, a plane-wave PAW code, using PBE, a GGA functional, with spin. DFT starts from a learned potential's guess (PET-MAD or PET-OMat) where that lies near the starting structure, and from the starting structure too where the guess goes far. A few collinear magnetic orders are tried wherever a moment survives, and the relaxation keeps the starting symmetry unless such an order lowers it. All this is at 0 K, for perfectly ordered crystals, without zero-point energy, spin–orbit coupling, a Hubbard U or long-range dispersion forces. VASP gives the energies, forces and stresses, and our own optimiser moves the atoms and the cell, with the stress corrected for the finite cutoff."}, "structure": {"cell": {"a": 6.413, "c": 10.777}, "sites": [["Na", "2a", 0, 0, 0], ["Na", "2c", 0, 0.5, 0.25], ["Cd", "2b", 0, 0, 0.5], ["Sn", "2d", 0, 0.5, 0.75], ["S", "8g", 0.2112, 0.2635, 0.6271]], "relaxed_in": "PBE", "starting_structure": "a calculated one from the Materials Project", "before_relaxation": {"space_group": "C2", "cell": {"a": 9.004, "b": 10.498, "c": 6.467, "beta": 133.8}, "sites": [["Na", "2a", 0, 0, 0], ["Na", "2b", 0, 0.2537, 0.5], ["Cd", "2a", 0, 0.4873, 0], ["Sn", "2b", 0, 0.7374, 0.5], ["S", "4c", 0.2115, 0.6117, 0.4719], ["S", "4c", 0.2296, 0.8597, 0.9403]]}}, "values": {"volume_Å3_per_atom": 27.7, "density_g_per_cm3": 3.04, "formation_energy_eV_per_atom": -0.801, "band_gap_eV": 1.93, "least_direct_gap_eV": 1.93, "magnetic_order": "none"}, "notes_on_the_results": {"notes": ["Relaxed Na₂CdSnS₄: space group I-4, 8 atoms in the primitive cell, 27.70 Å³ per atom, 3.04 g/cm³", "The crystal began in space group C2 with 8 atoms in the primitive cell, and ended within 0.03 Å of this higher symmetry.", "Neighbours: Na1 has 4 S at 2.76 Å [NaS₄ tetrahedron, angles 104 to 120°]. Na2 has 4 S at 2.84 Å [NaS₄ tetrahedron, angles 103 to 124°]. Cd has 4 S at 2.56 Å [CdS₄ tetrahedron, angles 107 to 115°]. Sn has 4 S at 2.43 Å [SnS₄ tetrahedron, angles 107 to 114°]. S has 1 Sn at 2.43 Å, 1 Cd at 2.56 Å and 2 Na at 2.76 and 2.84 Å.", "Formation energy: −0.801 eV per atom, from bcc Na (space group Im-3m), hcp Cd (space group P6_3/mmc), grey Sn (space group Fd-3m) and orthorhombic S₈ (space group Fddd).", "Magnetism: no moments survive from a start with parallel spins.", "Band gap (PBE): 1.93 eV, direct, at Γ."]}, "run_times": {"this_calculation": ["VASP, PBE single point (8 atoms, 3×3×3 k-mesh, spin-polarised, light settings): 33 s on 16 vCPUs (AMD EPYC).", "The learned potential PET-OMat, finite-difference Hessian to precondition DFT's relaxation, 3 runs (8 atoms): 10 to 11 s each on 4 vCPUs (AMD EPYC), summing to 31 s.", "VASP, PBE relaxation, 3 runs (8 atoms): from 36 s (3×3×3 k-mesh, 3 steps) to 97 s (96 k-points, 3 steps) on 16 vCPUs, summing to 3.4 min.", "VASP, PBE single point with band energies (8 atoms, 48 k-points, bands at 114 k-points): 68 s on 16 vCPUs (Intel Xeon).", "Together these used 83 vCPU-minutes."]}}